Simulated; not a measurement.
{"material": "amorphous Sb₆₀S₄₀", "nominal_atomic_percent": {"S": 40.0, "Sb": 60.0}, "how_its_cells_were_made": "A learned potential (a NEP) cooled 6 melts of about 100 atoms (starting temperature 1200 K) at 0.7 K/ps, under 0.3 GPa, and another, PET-MAD, annealed them. VASP, in r²SCAN+rVV10 without spin, then relaxed each glass's atoms and volume at 0 K. The melts were cooled under a load, which was chosen to bring six trial glasses near their measured densities. So fast a quench leaves more disorder than a real glass has, and the composition may really crystallise or unmix.", "cells": 6, "density": {"method": "The volume that VASP's r²SCAN+rVV10 gave after the learned potential's quench.", "known_error": "It was about 4% under the measured density in 32 chalcogenide glasses and films.", "g_per_cm3": 4.92}, "thermal_conductivity": {"method": "Calculated by the harmonic theory of Allen and Feldman, in r²SCAN+rVV10 without spin, by our plane-wave PAW DFT code. That relaxed each cell's atoms again at its volume, to 0.003 eV/Å, and found its force constants by perturbation theory, at 300 eV and Γ. They were interpolated to 4×4×4 wavevectors, with the long-ranged forces of the Born charges. Those forces are left out in cells 1, 2, 4 and 5, and the levels there are smeared by 0.05 eV. A mode's diffusivity sums its couplings to the others by the heat flux, and we gave that sum's delta function a Gaussian's standard deviation of 0.41 to 0.43 meV, which is four spacings of the lower half of the modes. The modes have Bose–Einstein statistics, and the structure is frozen at every temperature. Anharmonicity, the long free paths of sound waves, any electrons' heat and a film's interfaces are left out.", "known_error": "It usually reads low, and it failed its check on changes. For about 35 chalcogenide glasses and films at room temperature, it gave a median of about 0.75 of the measured value, and 0.6 to 1.15 for eight in ten. Most bulk selenides read about 0.7, as did Ge₂Sb₂Te₅, the best-measured film, while one laboratory's films and two Te-rich glasses mostly read high. It followed the changes among bulk Ge–Ga–Se glasses, but among like tellurides it did worse than assuming none. Other temperatures are unchecked, and many such glasses soften or crystallise below 600 K.", "numerical_tests": "In tests on about ten chalcogenide cells, another k-point moved the value at 300 K by up to 4%, and the recommended 500 eV by about 1% at most. Leaving out the Born charges' forces lowered it by 2 to 6%. VASP's force constants, with our own sum, gave 7% more in one cell. Twice the atoms moved GeSe₂'s by −1 ± 3%.", "cautions": ["Some of these results are doubtful; see the notes after them."], "at_300_k_w_per_m_k": 0.176, "its_standard_error_over_the_cells": 0.005, "by_cell_at_300_k_w_per_m_k": {"1": 0.185, "2": 0.191, "3": 0.158, "4": 0.174, "5": 0.179, "6": 0.167}, "thermal_diffusivity_at_300_k_mm2_per_s": 0.13, "by_temperature_w_per_m_k": {"100 K": 0.153, "150 K": 0.165, "200 K": 0.171, "250 K": 0.174, "300 K": 0.176, "400 K": 0.178, "500 K": 0.179, "600 K": 0.179}, "notes_on_the_results": {"cautions": ["In cells 4 and 5, some interpolated modes away from Γ are imaginary, and are left out.", "Cell 2: Its response to a field was very uneven, or off by over 10% by the program's estimate, so it was run again without the field.", "Cell 4: Its response to a field was very uneven, or off by over 10% by the program's estimate, so it was run again without the field."]}}, "minimum_thermal_conductivity": {"method": "Cahill and Pohl's formula, for comparison, with the speeds of sound from Voigt's averages of VASP's r²SCAN+rVV10 elastic constants. For those a learned potential proposed how the ions follow a strain.", "known_error": "It reads high. For about 35 chalcogenides, the value at 300 K was a median 1.3 times the measured one, and 1.1 to 2.1 for eight in ten. Such cells' Young's moduli average about 14% under the measured ones, so the speeds are probably a little low.", "longitudinal_and_transverse_speeds_km_per_s": [2.56, 1.41], "at_300_k_w_per_m_k": 0.31, "at_high_temperature_w_per_m_k": 0.32}, "thermodynamics": {"method": "Our harmonic sums over the same r²SCAN+rVV10 modes of our DFT code, at constant volume.", "known_error": "They weren't checked against measurements. They leave out anharmonicity, expansion, the glass transition and the configurational entropy.", "heat_capacity_j_per_g_k": {"100 K": 0.202, "150 K": 0.24, "200 K": 0.259, "250 K": 0.269, "300 K": 0.275, "400 K": 0.281, "500 K": 0.285, "600 K": 0.286}, "vibrational_entropy_at_300_k_j_per_k_and_mole_of_atoms": 41.0, "zero_point_energy_mev_per_atom": 26.9}, "vibrations": {"method": "Our sums over the same harmonic r²SCAN+rVV10 modes and Allen–Feldman diffusivities of our DFT code, with the cells pooled. A participation ratio is 1 where all atoms share a mode's energy equally.", "known_error": "They weren't checked against measurements. In four cells of various glasses, VASP's wavenumbers agreed within about 5 cm⁻¹ (root mean square). So small a cell describes the lowest band poorly, and overstates a localised mode's participation ratio.", "columns": ["per cent of the modes", "their mean diffusivity in mm²/s", "per cent of the conductivity at 300 K", "their mean participation ratio at Γ", "per cent of the infrared intensity at Γ, by the Born charges of cells 3 and 6"], "by_wavenumber_per_cm": {"0 to 20": [1.9, 0.629, 9.6, 0.32, 0.1], "20 to 40": [8.1, 0.329, 21.7, 0.43, 1.1], "40 to 60": [11.5, 0.229, 21.4, 0.42, 2.0], "60 to 80": [10.5, 0.168, 14.1, 0.41, 2.5], "80 to 100": [8.8, 0.125, 8.8, 0.38, 3.1], "100 to 120": [7.2, 0.085, 4.9, 0.28, 4.0], "120 to 140": [7.4, 0.069, 4.0, 0.23, 6.0], "140 to 160": [9.8, 0.048, 3.7, 0.22, 6.0], "160 to 180": [7.6, 0.033, 2.0, 0.16, 3.5], "180 to 200": [0.8, 0.017, 0.1, 0.05, 1.2], "200 to 220": [1.5, 0.04, 0.4, 0.06, 2.4], "220 to 240": [2.1, 0.064, 1.0, 0.07, 9.3], "240 to 260": [3.2, 0.052, 1.2, 0.09, 10.4], "260 to 280": [4.7, 0.066, 2.2, 0.13, 21.0], "280 to 300": [6.3, 0.064, 2.8, 0.15, 13.0], "300 to 320": [4.4, 0.046, 1.4, 0.13, 7.8], "320 to 340": [3.5, 0.032, 0.7, 0.09, 5.4], "340 to 360": [0.8, 0.007, 0.0, 0.04, 1.4]}}, "run_times": ["r²SCAN+rVV10 relaxation, perturbation theory and Allen–Feldman sums in our DFT code, 4 runs (100 atoms): 610 to 786 s each on 16 vCPUs (AMD EPYC).", "r²SCAN+rVV10 relaxation, perturbation theory with a field and Allen–Feldman sums in our DFT code, 4 runs (100 atoms): 694 to 826 s each on 16 vCPUs (AMD EPYC)."]}